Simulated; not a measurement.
{"formula": "Hf2RhGe", "space_group": "P2_1/m", "property": "electric field gradients and quadrupole couplings", "method": {"name": "r²SCAN", "program": "dft", "known_error": "In our tests on 74 crystals, 83 quadrupole couplings of various elements lay typically 10% from the measured ones, and within 25% four times in five, though small ones can be far off."}, "notes": ["The gradients are for atoms at rest. Vzz is the tensor's principal value of largest size. A coupling is the size of eQVzz/h, for the isotope's tabulated quadrupole moment Q (Stone, IAEA, INDC(NDS)-0833, 2021). A site's number counts its element's sites in the structure's order.", "Spin–orbit coupling is left out, which can move the gradients at and beside Hf. In our tests it moved some heavy elements' by next to nothing, and Bi's in Bi₂Se₃ by over half."], "caution": "Some of these results are doubtful; see the notes after them.", "values": {"sites": {"Hf1": {"Vzz_1e21_V_per_m2": 2.19, "asymmetry": 0.47, "isotope": "177Hf", "quadrupole_coupling_size_MHz": 179, "highest_NQR_line_MHz": 37.4}, "Hf2": {"Vzz_1e21_V_per_m2": -8.05, "asymmetry": 0.33, "isotope": "177Hf", "quadrupole_coupling_size_MHz": 656, "highest_NQR_line_MHz": 139}, "Rh": {"Vzz_1e21_V_per_m2": 7.59, "asymmetry": 0.46}, "Ge": {"Vzz_1e21_V_per_m2": 4.61, "asymmetry": 0.13, "Vzz_axis": "at 87° to its shortest bond (to Rh)", "isotope": "73Ge", "quadrupole_coupling_size_MHz": 21.8, "highest_NQR_line_MHz": 3.63}}}, "structure": {"cell": {"a": 5.427, "b": 3.992, "c": 7.353, "beta": 112.74}, "sites": [["Hf", "2e", 0.1925, 0.25, 0.4134], ["Hf", "2e", 0.733, 0.25, 0.9357], ["Rh", "2e", 0.1362, 0.25, 0.7948], ["Ge", "2e", 0.6136, 0.25, 0.2938]], "relaxed_in": "r²SCAN", "starting_structure": "a guess, made by putting other elements into a known structure and scaling its cell"}, "ground_state": {"method": "r²SCAN", "program": "dft", "energy_above_hull_meV_per_atom": 73, "magnetic_order": "none"}, "notes_on_the_results": {"notes": ["By Löwdin's projections, Ge's p orbital along the axis of Vzz holds 1.07 electrons, and the two across it 1.11 each on average. These counts move charge from anions to cations, so they compare only between sites with like neighbours, and to about 0.03 electron. In our tests an imbalance of under 0.2 electron followed the gradient poorly.", "At Hf1, Hf2 and Rh, a coarser mesh of k-points may change the gradient by up to a quarter, or by 0.04 × 10²¹ V/m² where it is small."]}, "run_times": {"this_property": ["r²SCAN single point with electric field gradients, 2 runs (8 atoms): 28 s (1,260 k-points) and 56 s (2,640 k-points) on 16 vCPUs (AMD EPYC).", "r²SCAN single point (8 atoms, 630 k-points): 24 s on 16 vCPUs (AMD EPYC).", "Together these used 29 vCPU-minutes."]}}